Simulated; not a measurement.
{"formula": "YSc2PdO", "space_group": "P4/mmm", "property": "Bader charges", "method": {"name": "r²SCAN, with Bader's analysis of the density", "program": "our DFT code", "known_error": "In our tests on over 100 crystals, our DFT code's and VASP's mean charges of an element differed by 0.01 e in the median, and by about 0.3 e at most, in perchlorates, where our DFT code's match a calculation with all the electrons."}, "notes": ["A Bader charge is not an oxidation state: in a salt it's usually smaller, and in an alloy it also counts how the atoms share the space.", "Our own script averages the atoms' charges, and gives any maximum of the density on a bond between two like atoms of a non-metal or metalloid to those atoms.", "Electrons between the atoms, as in an electride, count as an atom's unless the density has a maximum there."], "caution": "The crystal's structure or ground state is in some doubt; see the notes after the results.", "structure": {"cell": {"a": 4.317, "c": 4.769}, "sites": [["Y", "1a", 0, 0, 0], ["Sc", "2e", 0, 0.5, 0.5], ["Pd", "1c", 0.5, 0.5, 0], ["O", "1b", 0, 0, 0.5]], "relaxed_in": "r²SCAN", "starting_structure": "a calculated one from the Alexandria database"}, "values": {"mean_charges_e": {"Y": 1.55, "Sc": 1.39, "Pd": -2.74, "O": -1.58}, "mean_basin_volumes_Å3": {"Y": 15.7, "Sc": 12.6, "Pd": 36.3, "O": 11.9}}, "ground_state": {"method": "r²SCAN", "program": "our DFT code", "energy_above_hull_meV_per_atom": 113, "magnetic_order": "ferromagnetic", "kind_of_order_is_decided_in_this_method": false}, "notes_on_the_results": {"notes": ["The remaining notes are on the crystal's structure and ground state.", "The magnetic order is undecided, since the lowest states are too close to rank with confidence. DFT often gives a metal weak moments that the real one lacks, so this one's may not be real."]}, "run_times": {"this_property": ["Our DFT code, r²SCAN single point with Bader charges (5 atoms, 896 k-points, spin-polarised): 22 s on 4 vCPUs (AMD EPYC)."]}}